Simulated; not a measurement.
{"formula": "ZrSiTe4", "space_group": "Cmc2_1", "property": "lattice thermal conductivity", "of": {"temperature_K": 300}, "method": {"name": "the phonons' Boltzmann equation with three-phonon, four-phonon and isotope scattering, and wave-like tunnelling between branches, on forces from r²SCAN+rVV10", "program": "The DFT code, phono3py 4.13 and FourPhonon 1.3, with our own scripts for the force constants", "known_error": "In our test of r²SCAN+rVV10 near 300 K on 14 crystals of layers or chains, and none of molecules, it was typically a factor of 1.4 from the measured value, and mostly too high."}, "notes": ["The crystal is taken as perfectly ordered, and any mixing of its elements on one kind of site, as in a solid solution, would usually lower the conductivity, and greatly if their masses differ widely.", "The conductivity is a mean over directions, for the perfect lattice as it is at 0 K, whether or not that survives to this temperature.", "The force constants were fitted to the forces in 118 randomly displaced supercells, with Born charges found by perturbation theory with r²SCAN.", "Across weak bonds the value is the least sure: in three layered crystals, other random supercells moved it by 11 to 24%, and the ratio of the best direction to the worst by up to 37%.", "The strongest bonds set the cubic forces' share, which says little of a loosely held atom.", "The carriers' medians are weighted by the heat that each mode carries, and that of the free path needn't be the product of the other two. These medians follow whichever modes still carry the heat, so more scattering can raise them.", "The carriers' speed along a direction is only its part that way, and the figures that name no direction are of the mean.", "Branches are counted from the lowest at each wavevector.", "The phonons' mesh has 850 wavevectors, and a listed mode's share of the heat is that of all its equivalent wavevectors together. The modes nearest Γ also stand for the longer waves that the mesh misses, so their shares, and those of the lowest frequencies, depend on the mesh.", "Tunnelling between branches is in the conductivity, and is left out of the shares of the heat and of the medians.", "The grains' walls are taken to scatter every phonon. The values by axis within one grain include tunnelling.", "An element's sites are numbered in the order in which the structure lists them.", "Wavevectors q are in the reciprocal axes of the conventional cell. After ≡ comes the shortest equivalent one.", "The values leave out spin–orbit coupling.", "The remaining notes are on the crystal's structure and ground state.", "Without spin–orbit coupling, a narrow gap in r²SCAN+rVV10 of a compound of Sb, Te, Hg or Tl can be too wide as well as too narrow."], "values": {"conductivity_W_per_m_K": 4.3, "conductivity_by_axis_W_per_m_K": {"a": 8.7, "b": 1.2, "c": 3.0}, "isotopically_pure_conductivity_W_per_m_K": 4.4, "conductivity_in_100_nm_grains_W_per_m_K": 2.6, "conductivity_by_axis_within_one_100_nm_grain_W_per_m_K": {"a": 5.6, "b": 0.52, "c": 1.7}, "frequency_below_which_heat_is_carried_in_100_nm_grains_cm-1": {"50%": 47, "90%": 92}, "percent_of_heat_by_the_lowest_three_branches_in_100_nm_grains": 55, "lattice_thermal_diffusivity_mm2_per_s": 3.2, "isochoric_heat_capacity_MJ_per_m3_K": 1.34, "heat_carriers": {"median_free_path_nm": 50, "median_speed_km_per_s": 1.7, "median_lifetime_ps": 28, "percent_of_heat_capacity_that_carries_half_the_heat": 1.9}, "heat_carriers_along_the_best_direction": {"median_speed_km_per_s": 1.5, "median_lifetime_ps": 24, "percent_of_heat_capacity_that_carries_half_the_heat": 2.1}, "heat_carriers_along_the_worst_direction": {"median_speed_km_per_s": 1.2, "median_lifetime_ps": 82, "percent_of_heat_capacity_that_carries_half_the_heat": 0.11}, "frequency_below_which_heat_is_carried_cm-1": {"50%": 38, "90%": 75}, "percent_of_heat_by_frequency_cm-1": {"0 to 20": 20, "20 to 40": 34, "40 to 60": 24, "60 to 80": 14, "80 to 100": 3, "100 to 120": 2, "over 120": 3}, "percent_of_heat_by_branch": {"1": 20, "2": 22, "3": 26, "4": 8, "5": 7, "6": 4, "7 to 36": 14}, "modes_that_carry_the_most_heat": [{"branch": 3, "at": "q = (1/17, 1/5, 0)", "equivalent_wavevectors": 4, "frequency_cm-1": 21, "speed_km_per_s": 3.5, "lifetime_ps": 91, "percent_of_heat": 2.3}, {"branch": 3, "at": "q = (1/17, 0, 0)", "equivalent_wavevectors": 2, "frequency_cm-1": 19, "speed_km_per_s": 3.8, "lifetime_ps": 130, "percent_of_heat": 2.3}, {"branch": 3, "at": "q = (1/17, 1/5, 1/5)", "equivalent_wavevectors": 8, "frequency_cm-1": 28, "speed_km_per_s": 3.0, "lifetime_ps": 48, "percent_of_heat": 1.7}, {"branch": 3, "at": "q = (0, 1/5, 0)", "equivalent_wavevectors": 2, "frequency_cm-1": 10, "speed_km_per_s": 2.3, "lifetime_ps": 350, "percent_of_heat": 1.7}, {"branch": 2, "at": "q = (1/17, 0, 0)", "equivalent_wavevectors": 2, "frequency_cm-1": 9, "speed_km_per_s": 2.0, "lifetime_ps": 320, "percent_of_heat": 1.6}, {"branch": 3, "at": "q = (1/17, 0, 1/5)", "equivalent_wavevectors": 4, "frequency_cm-1": 27, "speed_km_per_s": 3.2, "lifetime_ps": 59, "percent_of_heat": 1.4}, {"branch": 2, "at": "q = (1/17, 1/5, 1/5)", "equivalent_wavevectors": 8, "frequency_cm-1": 20, "speed_km_per_s": 2.2, "lifetime_ps": 61, "percent_of_heat": 1.2}, {"branch": 2, "at": "q = (1/17, 1/5, 0)", "equivalent_wavevectors": 4, "frequency_cm-1": 12, "speed_km_per_s": 1.9, "lifetime_ps": 150, "percent_of_heat": 1.1}], "heat_capacity_weighted_anharmonic_linewidth_percent_of_frequency": 1.3, "cubic_forces_at_classical_thermal_displacements_percent_of_harmonic": 18, "four_phonon_percent_of_heat_carrying_phonons_scattering": 4, "tunnelling_percent_of_conductivity": 1}, "structure": {"cell": {"a": 3.977, "b": 16.096, "c": 10.984}, "sites": [["Zr", "4a", 0, 0.1546, 0], ["Si", "4a", 0, 0.2691, 0.1919], ["Te", "4a", 0, 0.1258, 0.7218], ["Te", "4a", 0, 0.2194, 0.4183], ["Te", "4a", 0, 0.3986, 0.6863], ["Te", "4a", 0, 0.4807, 0.4676]], "relaxed_in": "r²SCAN+rVV10", "starting_structure": "a calculated one from the Alexandria database"}, "ground_state": {"method": "r²SCAN+rVV10", "program": "dft", "energy_above_hull_meV_per_atom": 14, "magnetic_order": "none"}, "notes_on_the_results": {"notes": ["The conductivity would be 5% higher without four-phonon scattering, and 5% lower in the relaxation-time approximation.", "Our own correction for the longest sound waves, which phono3py's mesh samples poorly, gives 9% of the conductivity.", "By the fitted force constants, the lowest optical mode at Γ is 43 cm⁻¹, moving the atoms mostly along a, with 85% of its kinetic energy on Te (30% on Te3 and 29% on Te4) and 15% on Zr; and the lowest mode of the waves that double the cell, at the zone-boundary point q = (1, 0, 0) ≡ (0, 1, 0), is 22 cm⁻¹, moving the atoms mostly along a, with 81% of its kinetic energy on Te (23% on Te3 and 21% on Te2) and 15% on Zr. Under 40 cm⁻¹ the fit can be off by tens of cm⁻¹, and can hide a weak instability. A mode can be low because its atoms are heavy, so these shares needn't show which atom is held most loosely.", "A separate calculation of its harmonic spectrum, by frozen waves, found no imaginary mode at its own wavevectors."]}, "run_times": {"this_property": ["Drawing of randomly displaced supercells: 1 s on 4 vCPUs (Intel Xeon).", "r²SCAN+rVV10 single point, 122 runs: from 6 s (36 atoms, 2×2×2 k-mesh) to 42 s (60 atoms, 18 k-points) on 16 vCPUs, summing to 29 min.", "r²SCAN DFPT permittivity and Born charges with their ground state (12 atoms, 120 k-points, 810-point k-mesh for the density and further k-points of its own for the field's response): 4.3 min on 16 vCPUs (Intel Xeon).", "phono3py and FourPhonon, phonon Boltzmann transport with three-phonon scattering and randomly sampled four-phonon processes, after a fit of force constants to given forces (12 atoms, 850 three-phonon q-points): 5.3 min on 16 vCPUs (AMD EPYC).", "Together these used 10 vCPU-hours."]}}